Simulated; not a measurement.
{"formula": "Cu4Au4Zn3", "space_group": "Immm", "property": "electric field gradients and quadrupole couplings", "method": {"name": "r²SCAN", "program": "dft", "known_error": "These runs use's own PAW data, which differ from the ground state's."}, "notes": ["The gradients are for atoms at rest. Vzz is the tensor's principal value of largest size. A coupling is the size of eQVzz/h, for the isotope's tabulated quadrupole moment Q (Stone, IAEA, INDC(NDS)-0833, 2021). A site's number counts its element's sites in the structure's order.", "Spin–orbit coupling is left out, which can move the gradients at and beside Au. In our tests it moved some heavy elements' by next to nothing, and Bi's in Bi₂Se₃ by over half."], "caution": "Some of these results are doubtful; see the notes after them.", "values": {"sites": {"Cu1": {"Vzz_1e21_V_per_m2": -1.18, "asymmetry": 0.46, "isotope": "63Cu", "quadrupole_coupling_size_MHz": 6.25, "highest_NQR_line_MHz": 3.24}, "Cu2": {"Vzz_1e21_V_per_m2": -0.69, "asymmetry": 0.75, "isotope": "63Cu", "quadrupole_coupling_size_MHz": 3.66, "highest_NQR_line_MHz": 2.0}, "Au1": {"Vzz_1e21_V_per_m2": -11.2, "asymmetry": 0.93, "Vzz_axis": "along c (towards a neighbouring Cu)", "isotope": "197Au", "quadrupole_coupling_size_MHz": 148, "highest_NQR_line_MHz": 84.3}, "Au2": {"Vzz_1e21_V_per_m2": 7.14, "asymmetry": 0.34, "Vzz_axis": "along b", "isotope": "197Au", "quadrupole_coupling_size_MHz": 94.4, "highest_NQR_line_MHz": 48.1}, "Zn1": {"Vzz_1e21_V_per_m2": 0.31, "asymmetry": 0.3, "isotope": "67Zn", "quadrupole_coupling_size_MHz": 0.901, "highest_NQR_line_MHz": 0.266}, "Zn2": {"Vzz_1e21_V_per_m2": null}}}, "structure": {"cell": {"a": 2.941, "b": 3.362, "c": 31.73}, "sites": [["Cu", "4i", 0, 0, 0.096], ["Cu", "4i", 0, 0, 0.2685], ["Au", "4i", 0, 0, 0.1834], ["Au", "4i", 0, 0, 0.4517], ["Zn", "2a", 0, 0, 0], ["Zn", "4i", 0, 0, 0.3644]], "relaxed_in": "r²SCAN", "starting_structure": "a calculated one from the Alexandria database"}, "ground_state": {"method": "r²SCAN", "program": "dft", "energy_above_hull_meV_per_atom": 16, "magnetic_order": "none"}, "notes_on_the_results": {"notes": ["In 10²¹ V/m², Vzz comes out as +0.35 (asymmetry 0.36) at Zn2. That isn't given as a value, since it changes much with the k-points.", "By Löwdin's projections in the DFT code, Au1's d orbitals hold 9.77 electrons, and dxy + dx²−y² − (dxz + dyz)/2 − dz² is +0.01, with z along the axis of Vzz; Au2's d orbitals hold 9.78 electrons, and dxy + dx²−y² − (dxz + dyz)/2 − dz² is −0.01, with z along the axis of Vzz. These counts move charge from anions to cations, so they compare only between sites with like neighbours, and to about 0.03 electron. A positive imbalance makes Vzz more positive, but uneven p orbitals, which aren't counted, often outweigh it.", "The gradient at Au1 and Au2 is less sure than the known error says. Those of linear gold(I) were 11 to 38% too small, and those of square-planar gold(III) up to 1.9 mm/s off, most of all where the measured one is near zero.", "At Cu1, Cu2 and Zn1, a coarser mesh of k-points may change the gradient by up to a quarter, or by 0.04 × 10²¹ V/m² where it is small.", "Where the asymmetry is near 1, Vzz's sign and axis say little."]}, "run_times": {"this_property": ["r²SCAN single point with electric field gradients (11 atoms, 1,152 k-points): 56 s on 4 vCPUs (Intel Xeon).", "r²SCAN single point with electric field gradients on a coarser k-mesh as a check (11 atoms, 648 k-points): 31 s on 4 vCPUs (Intel Xeon).", "r²SCAN single point (11 atoms, 576 k-points): 71 s on 4 vCPUs (AMD EPYC).", "Together these used 11 vCPU-minutes."]}}